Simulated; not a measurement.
{"formula": "In(NO3)3", "space_group": "Cc", "property": "spin–orbit splittings at the band edges", "method": {"name": "r²SCAN with spin–orbit coupling", "program": "dft", "known_error": "In our tests on 11 semiconductors with no atom heavier than tellurium, r²SCAN's split-off energies were typically 5% under the measured ones (in Carrier and Wei, arXiv:cond-mat/0403409), while its gaps are usually too narrow, and its spin splittings have had only one test against measurement (Sakano et al., arXiv:1205.3005)."}, "notes": ["The bands, and so the gap, were made self-consistent with spin–orbit coupling, with no atom moved.", "The remaining notes are on the crystal's structure and ground state.", "The gap in r²SCAN is typically 20 to 30% too narrow, by our tests."], "caution": "The crystal's structure or ground state is in some doubt; see the notes after the results.", "values": {"r²SCAN_gap_without_the_coupling_eV": 3.82, "r²SCAN_gap_with_the_coupling_eV": 3.82, "valence_top_at": "Γ", "conduction_bottom_at": "Γ", "valence_spin_splitting_meV": 0, "valence_spin_splitting_coefficient_α_eV_Å": "under 0.05", "conduction_spin_splitting_meV": 0, "conduction_spin_splitting_coefficient_α_eV_Å": "under 0.05"}, "structure": {"cell": {"a": 13.713, "b": 7.641, "c": 8.842, "beta": 122.23}, "sites": [["In", "4a", 0, 0.2292, 0], ["N", "4a", 0.0294, 0.4918, 0.7616], ["N", "4a", 0.2309, 0.162, 0.1845], ["N", "4a", 0.4321, 0.4388, 0.6996], ["O", "4a", 0.0424, 0.3321, 0.8116], ["O", "4a", 0.0559, 0.3864, 0.3635], ["O", "4a", 0.1615, 0.0593, 0.0649], ["O", "4a", 0.1908, 0.2958, 0.2156], ["O", "4a", 0.3361, 0.1312, 0.2678], ["O", "4a", 0.3648, 0.3312, 0.5858], ["O", "4a", 0.4074, 0.5103, 0.8023], ["O", "4a", 0.4879, 0.0118, 0.5952], ["O", "4a", 0.5246, 0.4723, 0.7075]], "relaxed_in": "r²SCAN", "starting_structure": "a calculated one from the Alexandria database"}, "ground_state": {"method": "r²SCAN", "program": "dft", "energy_above_hull_meV_per_atom": 0, "magnetic_order": "none"}, "notes_on_the_results": {"notes": ["Without the coupling, neither edge is a threefold level that lies clear of the other bands, so no split-off energy is given.", "Spins at the valence edge: the band's two branches lie within 1 meV of each other. Near Γ they have no splitting that is linear in k, or one with a coefficient under 0.05 eV Å. The fit gives about 0.005, which is too small to be resolved here.", "Spins at the conduction edge: the band's two branches lie within 1 meV of each other. Near Γ they have no splitting that is linear in k, or one with a coefficient under 0.05 eV Å.", "The remaining notes are on the crystal's structure and ground state.", "The crystal's relaxation moved far from the starting structure."]}, "run_times": {"this_property": ["r²SCAN+SOC single point with band energies (26 atoms, 3×3×3 k-mesh, with a search for the band edges over many further k-points): 93 s on 16 vCPUs (AMD EPYC)."]}}